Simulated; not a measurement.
{"formula": "Zr2Mo3Mn", "space_group": "R-3m", "property": "magnetic ordering temperature, exchange couplings and magnons", "method": {"name": "r²SCAN linear response, with a classical Monte Carlo", "program": "The DFT code and UppASD 6.0.2"}, "notes": ["The spins are turned slightly, with all the electrons free to relax, and the energy is mapped on E = −Σ J e·e over pairs of unit vectors, so a positive J favours parallel spins.", "The Curie–Weiss temperature is much rougher than an ordering temperature, and can have the wrong sign where couplings compete.", "A coupling's neighbours are the number of such pairs that an atom of its first site has, on average.", "The remaining notes are on the crystal's structure and ground state.", "r²SCAN can give a metal moments that are too large, or that the real one lacks, and can choose the wrong order."], "caution": "Some of these results are doubtful; see the notes after them.", "values": {"neel_temperature_K": 246, "mean_field_temperature_K": 414, "curie_weiss_temperature_K": 311, "model_keeps_the_order": true, "magnon_bandwidth_meV": 169, "fastest_magnon_speed_km_per_s": 13, "mean_spins_with_what_they_induce_μB": {"Mn": 1.85}, "chief_couplings": [{"pair": "Mn–Mn", "distance_Å": 5.26, "neighbours": 6, "spins": "parallel", "J_meV": 16.3}, {"pair": "Mn–Mn", "distance_Å": 5.38, "neighbours": 6, "spins": "opposed", "J_meV": -9.6}, {"pair": "Mn–Mn", "distance_Å": 7.52, "neighbours": 6, "spins": "opposed", "J_meV": 5.2}, {"pair": "Mn–Mn", "distance_Å": 9.18, "neighbours": 12, "spins": "opposed", "J_meV": 0.8}, {"pair": "Mn–Mn", "distance_Å": 10.51, "neighbours": 6, "spins": "parallel", "J_meV": -0.8}]}, "structure": {"cell": {"a": 5.256, "c": 13.33}, "sites": [["Zr", "6c", 0, 0, 0.375], ["Mo", "9d", 0.5, 0, 0.5], ["Mn", "3a", 0, 0, 0]], "relaxed_in": "r²SCAN", "starting_structure": "a calculated one from the Alexandria database"}, "ground_state": {"method": "r²SCAN", "program": "dft", "energy_above_hull_meV_per_atom": 25, "magnetic_order": "antiferromagnetic"}, "notes_on_the_results": {"notes": ["With all its spins parallel, the crystal lies 32 meV per spin above this order in r²SCAN, which is far more than in the model. So its spins don't follow the model, and none of these values can be relied on.", "In this calculation it is a metal. The moment on Zr (0.26 μB) counts as induced, and not as a spin. Induced moments are by Hirshfeld's partitioning.", "All of one atom's couplings add up to: Mn +107 meV. In such a sum each counts as positive where it favours this order. The model fades them out between 12 and 24 Å, and each sum is of the faded ones, though the chief couplings are given whole. In the model, parallel spins lie 13 meV per spin above this order, with the structure held.", "In the model this order is stable against every small turn, so no spiral, canting or other order lies lower.", "Couplings that oppose this order cancel 36% of those that favour it. The Monte Carlo's figure is sensitive to errors in that share.", "The magnons are from linear spin-wave theory without anisotropy. The long waves' speed in the slowest direction couldn't be settled. The higher magnons would be broadened by the electrons' spin flips.", "The response is on a k-mesh of 500 points, with a smearing of 0.1 eV.", "A metal's distant couplings converge slowly. In our test on 142 metals of up to 16 atoms, by the force theorem, a k-mesh 1.5 times as fine, with the couplings faded out by 36 Å, changed the mean-field temperature by a median 1%. It changed those stiffnesses and magnon speeds that we would give as values by a median 3%, and one in ten by over 14%, and it reversed the order's stability against small turns in 9 of the metals."]}, "run_times": {"this_property": ["r²SCAN single point (12 atoms, 75 k-points, spin-polarised, light settings): 14 s on 4 vCPUs (Intel Xeon).", "r²SCAN single point with exchange couplings (12 atoms, 500 k-points, spin-polarised): 5.4 min on 8 vCPUs (Intel Xeon).", "UppASD, classical Heisenberg Monte Carlo temperature scan with the model's ground state and spin waves (2 spins and 554 couplings per cell, supercells of some thousands of spins): 4.5 min on 2 vCPUs (AMD EPYC).", "Together these used 53 vCPU-minutes."]}}